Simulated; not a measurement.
{"material": "amorphous SiO₂/largely crystalline HfO₂ with an oxide layer of 50% Ca and 50% Sc", "family": "dipole layers between amorphous silica and largely crystalline hafnia", "design": {"dopant": "Sc", "codopant": "Ca", "share": 50}, "added_cations_1e14_per_cm2": {"Ca": 3.63, "Sc": 3.63}, "method": "Learned potentials made this structure. NEP89 quenched the two films, and PET-MAD relaxed them, and then, with every mass set to 25 u, melted the middle of the stack at 5000 K, held it at 3200 K for 4.5 ps, cooled it to 1400 K in 9 ps and then to 100 K, and relaxed it. r²SCAN at 500 eV (PAW, Γ point, dipole correction) then relaxed it for up to 12 steps, towards 0.12 eV/Å. Atoms tagged 0 stayed where the potentials put them, and those tagged 2 moved as one body. The undoped stacks' and crystalline oxides' values were calculated beforehand in the DFT code, with the same PAW files. A threshold shift is the vacuum step of a blank, which is the same stack with a layer of HfO₂, less this stack's.", "check_against_measurements": "This method missed its check: for six elements, differences between mean shifts were 0.32 V off, where 0.25 was allowed and predicting no change gives 0.44. That supports a large change's direction, and not its size. The other quantities are unchecked. No measured shift was compared for Ca. Measured with Sc alone, in other stacks: −0.05 V for a whole film of its oxide, with fixed charge taken out (Adachi et al., ECS Transactions 11(4), 157, 2007).", "limits": "There is no silicon channel, gate metal or fixed charge, and the layer was put at the interface by hand. The potentials have no explicit long-range electrostatics. PET-MAD's energies favour large dipoles more than r²SCAN's do, so it probably exaggerates differences between layers. The slab's free faces can set its gap. The melt's height is fixed by an assumed volume for each oxide, which the added thickness mostly repeats.", "note": "This is one small glass. Its step scatters from glass to glass by 0.6 to 1.2 V, depending on the layer, so only the mean of many is a prediction. A state's shares are as the DFT code divides it among the atoms, and another division would give other shares.", "zero_of_the_shifts": "The blank only adds HfO₂ to HfO₂, which should shift nothing, yet its vacuum step lies 0.26 ± 0.05 V from that of the stack with no layer, for an unknown cause. So the zero of these shifts is unsure by about that much, and those from the blank were mostly more negative than the measured ones.", "threshold_shift_of_all_cells_V": {"mean": -0.496, "standard_error": 0.076, "cells": 128, "mean_from_the_stack_with_no_layer": -0.231}, "r2SCAN": {"vacuum_step_hafnia_less_silica_eV": -1.801, "slab_gap_eV": 3.36, "highest_filled_state_shares": {"Si": 0.01, "O": 0.93, "Hf": 0.0, "Ca": 0.02, "Sc": 0.04}, "lowest_empty_state_shares": {"Si": 0.0, "O": 0.4, "Hf": 0.6, "Ca": 0.0, "Sc": 0.0}, "threshold_shift_V": 0.534, "largest_force_left_eV_per_angstrom": 0.077, "dopants": {"Ca": {"effective_coordination_number": 4.3, "oxygen_bond_angstrom": 2.327, "share_of_its_oxygens_on_Si": 0.82, "share_of_its_oxygens_on_Hf": 0.18}, "Sc": {"effective_coordination_number": 5.23, "oxygen_bond_angstrom": 2.097, "share_of_its_oxygens_on_Si": 0.29, "share_of_its_oxygens_on_Hf": 0.65}}, "Si_O_Si_bridges": 41, "oxygens_on_one_Si": 14, "O_O_bonds": 0}, "structure_from_the_learned_potentials": {"cell_angstrom": [10.5, 10.5, 29.0], "elements": "Si O Si O O O O O O Si O O Si O O O Si O O O Si O O O Si O O O O O Si O Si Si Si Si Si Si O O O O O Si Si O O O Si O O Si O Si Si O O Si O Si O O O O Si O O O O O Si O O O O Hf O O O O Hf O O Hf O Hf Hf O O O O O Hf O Hf O Hf O Hf Hf Hf O Hf O Hf O Hf O Hf O O Hf O O Hf O Hf O O O O O O Hf Hf Hf Hf O O O O Hf O O O O O O O O O Hf O O Ca O O O O Ca Sc Sc O O O Ca Sc O O Sc Ca O", "tags": "110101100111101110000000111110101111000111001001001010011001101110010001122221121222121211112112111212122211222112112211121112211222222211112212111111111111111111", "positions_angstrom": [[1.106, 5.622, 12.789], [4.141, 4.304, 19.809], [9.562, 9.841, 6.66], [9.569, 10.408, 14.057], [8.583, 8.67, 6.052], [1.708, 4.246, 12.193], [0.618, 1.887, 12.355], [3.155, 3.699, 8.215], [9.185, 4.072, 5.955], [6.264, 6.159, 13.664], [4.043, 0.4, 9.845], [10.421, 9.544, 11.701], [8.004, 8.429, 9.801], [2.905, 9.26, 7.948], [3.515, 8.46, 10.48], [5.329, 2.886, 10.032], [3.0, 9.732, 9.485], [1.441, 1.63, 7.651], [7.373, 2.01, 6.135], [2.531, 6.176, 7.665], [7.741, 3.559, 6.586], [5.068, 5.57, 7.945], [2.299, 7.861, 5.724], [6.284, 1.317, 8.406], [4.501, 1.677, 10.821], [1.217, 2.907, 9.925], [9.53, 8.886, 9.413], [6.02, 5.652, 15.24], [5.866, 7.795, 13.736], [8.574, 0.166, 7.677], [10.478, 9.251, 13.33], [7.752, 3.458, 8.242], [2.577, 7.074, 10.716], [6.83, 2.569, 9.328], [6.193, 4.332, 16.166], [6.163, 1.444, 16.089], [7.122, 0.737, 7.15], [2.515, 6.272, 6.048], [0.587, 4.054, 7.671], [5.429, 1.086, 11.986], [5.782, 2.904, 15.393], [3.32, 5.816, 10.003], [2.121, 0.061, 5.747], [1.067, 1.28, 6.082], [8.943, 6.776, 12.352], [4.037, 5.784, 5.571], [10.129, 0.573, 5.748], [1.475, 10.14, 9.851], [3.575, 5.255, 8.499], [0.416, 9.106, 7.172], [7.922, 6.048, 13.425], [7.108, 8.424, 6.751], [10.182, 5.834, 11.946], [5.492, 5.781, 6.384], [1.964, 9.177, 6.622], [7.236, 9.587, 10.577], [1.158, 7.572, 10.074], [1.657, 3.068, 8.387], [7.347, 8.009, 8.31], [1.636, 2.804, 11.506], [8.181, 7.224, 10.961], [6.373, 9.893, 6.592], [5.606, 5.169, 12.655], [3.161, 2.266, 11.472], [0.393, 8.991, 10.242], [0.985, 2.749, 5.373], [1.237, 5.369, 5.499], [7.766, 2.418, 10.592], [6.233, 7.219, 6.118], [6.572, 4.59, 6.058], [0.334, 4.105, 6.07], [9.548, 7.916, 13.356], [2.23, 9.338, 17.92], [2.332, 8.177, 21.807], [0.568, 3.243, 23.622], [4.08, 7.063, 22.093], [5.826, 5.656, 21.608], [0.59, 9.392, 19.787], [4.137, 1.607, 19.948], [7.585, 0.436, 23.559], [5.846, 0.237, 19.412], [4.076, 3.247, 23.62], [0.575, 0.434, 23.564], [4.074, 1.812, 22.095], [5.805, 9.398, 17.776], [0.58, 7.06, 22.1], [9.161, 5.419, 19.479], [7.572, 3.246, 23.618], [5.224, 4.345, 17.508], [7.655, 8.558, 16.172], [9.575, 1.293, 17.93], [7.418, 4.285, 19.388], [9.323, 4.396, 23.195], [0.638, 1.476, 19.959], [5.803, 5.485, 19.425], [2.319, 0.4, 21.61], [9.377, 0.15, 19.575], [2.134, 3.946, 18.227], [5.781, 8.819, 15.529], [2.322, 4.395, 23.195], [2.261, 0.184, 19.501], [5.824, 2.927, 21.8], [0.547, 8.018, 18.222], [4.073, 5.687, 23.561], [0.57, 1.809, 22.093], [4.087, 8.495, 23.622], [7.527, 8.127, 18.217], [0.548, 6.452, 19.881], [5.825, 4.397, 23.189], [7.58, 8.496, 23.62], [5.831, 8.18, 21.798], [4.016, 8.168, 18.187], [0.68, 0.743, 16.003], [9.323, 5.656, 21.614], [2.426, 5.519, 19.488], [1.482, 9.26, 13.861], [9.333, 9.648, 23.191], [9.334, 8.177, 21.806], [0.072, 3.314, 15.829], [9.866, 3.808, 18.532], [9.291, 9.254, 18.08], [0.585, 8.492, 23.627], [5.538, 1.601, 17.667], [3.932, 2.888, 18.383], [0.695, 2.474, 17.466], [7.576, 1.812, 22.089], [5.833, 9.645, 23.19], [7.547, 6.789, 19.935], [4.092, 9.595, 19.656], [5.828, 0.403, 21.608], [7.571, 5.688, 23.567], [7.58, 7.063, 22.094], [4.077, 0.436, 23.563], [2.322, 2.924, 21.81], [9.329, 0.402, 21.603], [2.317, 5.651, 21.612], [2.329, 6.842, 18.009], [5.554, 0.243, 15.185], [4.054, 6.831, 19.918], [5.8, 6.918, 17.982], [0.574, 5.684, 23.572], [2.332, 9.645, 23.195], [7.589, 1.541, 19.815], [9.322, 2.93, 21.802], [8.95, 0.979, 11.659], [9.268, 6.687, 17.915], [0.336, 8.508, 16.269], [7.476, 9.524, 19.721], [7.723, 4.193, 16.628], [9.593, 5.43, 15.614], [9.345, 10.201, 16.206], [8.108, 2.763, 18.101], [8.568, 2.425, 13.446], [7.723, 1.217, 16.378], [3.912, 8.471, 16.125], [5.445, 9.354, 11.774], [10.24, 2.035, 14.225], [2.227, 6.742, 12.245], [0.807, 5.656, 14.327], [1.918, 9.544, 15.765], [6.626, 3.132, 12.553], [2.522, 1.48, 17.883]]}, "structure_after_r2SCAN": {"cell_angstrom": [10.5, 10.5, 29.0], "elements": "Si O Si O O O O O O Si O O Si O O O Si O O O Si O O O Si O O O O O Si O Si Si Si Si Si Si O O O O O Si Si O O O Si O O Si O Si Si O O Si O Si O O O O Si O O O O O Si O O O O Hf O O O O Hf O O Hf O Hf Hf O O O O O Hf O Hf O Hf O Hf Hf Hf O Hf O Hf O Hf O Hf O O Hf O O Hf O Hf O O O O O O Hf Hf Hf Hf O O O O Hf O O O O O O O O O Hf O O Ca O O O O Ca Sc Sc O O O Ca Sc O O Sc Ca O", "tags": "110101100111101110000000111110101111000111001001001010011001101110010001122221121222121211112112111212122211222112112211121112211222222211112212111111111111111111", "positions_angstrom": [[1.137, 5.52, 12.771], [4.089, 4.076, 19.505], [9.562, 9.841, 6.66], [9.476, 10.248, 13.881], [8.583, 8.67, 6.052], [1.729, 4.091, 12.299], [0.595, 1.739, 12.234], [3.155, 3.699, 8.215], [9.185, 4.072, 5.955], [6.234, 6.028, 13.402], [4.08, 0.338, 9.819], [10.312, 9.425, 11.571], [8.066, 8.357, 9.756], [2.905, 9.26, 7.948], [3.516, 8.417, 10.476], [5.308, 2.875, 10.004], [3.006, 9.694, 9.486], [1.441, 1.63, 7.651], [7.373, 2.01, 6.135], [2.531, 6.176, 7.665], [7.741, 3.559, 6.586], [5.068, 5.57, 7.945], [2.299, 7.861, 5.724], [6.284, 1.317, 8.406], [4.513, 1.64, 10.776], [1.229, 2.935, 9.924], [9.565, 8.794, 9.282], [5.968, 5.485, 14.963], [5.882, 7.664, 13.485], [8.574, 0.166, 7.677], [10.399, 9.1, 13.173], [7.752, 3.458, 8.242], [2.588, 7.025, 10.712], [6.817, 2.58, 9.307], [6.133, 4.159, 15.873], [6.124, 1.276, 15.768], [7.122, 0.737, 7.15], [2.515, 6.272, 6.048], [0.587, 4.054, 7.671], [5.481, 1.044, 11.903], [5.758, 2.737, 15.071], [3.341, 5.781, 10.007], [2.121, 0.061, 5.747], [1.067, 1.28, 6.082], [8.964, 6.601, 12.212], [4.037, 5.784, 5.571], [10.129, 0.573, 5.748], [1.484, 10.09, 9.859], [3.575, 5.255, 8.499], [0.416, 9.106, 7.172], [7.9, 5.845, 13.219], [7.108, 8.424, 6.751], [10.24, 5.682, 11.866], [5.492, 5.781, 6.384], [1.964, 9.177, 6.622], [7.355, 9.519, 10.587], [1.179, 7.507, 10.047], [1.657, 3.068, 8.387], [7.347, 8.009, 8.31], [1.637, 2.709, 11.487], [8.242, 7.094, 10.826], [6.373, 9.893, 6.592], [5.556, 5.087, 12.367], [3.153, 2.146, 11.446], [0.398, 8.919, 10.152], [0.985, 2.749, 5.373], [1.237, 5.369, 5.499], [7.762, 2.399, 10.553], [6.233, 7.219, 6.118], [6.572, 4.59, 6.058], [0.334, 4.105, 6.07], [9.502, 7.752, 13.232], [2.181, 9.113, 17.634], [2.28, 7.922, 21.491], [0.517, 2.988, 23.306], [4.029, 6.808, 21.778], [5.774, 5.401, 21.292], [0.542, 9.174, 19.484], [4.089, 1.377, 19.636], [7.533, 0.181, 23.243], [5.787, 0.009, 19.097], [4.025, 2.992, 23.305], [0.523, 0.179, 23.249], [4.022, 1.557, 21.78], [5.752, 9.189, 17.469], [0.529, 6.805, 21.785], [9.103, 5.196, 19.174], [7.52, 2.991, 23.302], [5.147, 4.144, 17.196], [7.618, 8.369, 15.901], [9.516, 1.064, 17.641], [7.352, 4.066, 19.08], [9.271, 4.141, 22.88], [0.599, 1.262, 19.64], [5.741, 5.258, 19.109], [2.267, 0.145, 21.295], [9.314, -0.077, 19.27], [2.08, 3.716, 17.949], [5.743, 8.656, 15.286], [2.271, 4.14, 22.88], [2.221, -0.041, 19.191], [5.772, 2.672, 21.485], [0.493, 7.807, 17.915], [4.021, 5.432, 23.246], [0.519, 1.554, 21.778], [4.035, 8.24, 23.306], [7.477, 7.9, 17.926], [0.492, 6.23, 19.575], [5.774, 4.142, 22.874], [7.528, 8.241, 23.304], [5.779, 7.925, 21.483], [3.951, 7.94, 17.878], [0.638, 0.592, 15.756], [9.272, 5.401, 21.299], [2.369, 5.296, 19.174], [1.424, 9.144, 13.634], [9.282, 9.393, 22.875], [9.282, 7.922, 21.491], [0.024, 3.169, 15.626], [9.801, 3.575, 18.28], [9.228, 9.022, 17.819], [0.533, 8.238, 23.312], [5.476, 1.402, 17.334], [3.879, 2.67, 18.079], [0.65, 2.261, 17.211], [7.524, 1.557, 21.774], [5.782, 9.39, 22.875], [7.495, 6.56, 19.626], [4.045, 9.361, 19.349], [5.776, 0.148, 21.292], [7.52, 5.433, 23.252], [7.528, 6.808, 21.779], [4.025, 0.181, 23.248], [2.27, 2.669, 21.494], [9.277, 0.148, 21.288], [2.265, 5.396, 21.296], [2.273, 6.619, 17.701], [5.522, 0.065, 14.874], [3.997, 6.598, 19.604], [5.744, 6.706, 17.673], [0.523, 5.43, 23.256], [2.28, 9.39, 22.88], [7.529, 1.314, 19.503], [9.271, 2.675, 21.486], [8.858, 0.846, 11.545], [9.217, 6.46, 17.604], [0.278, 8.382, 15.998], [7.403, 9.295, 19.426], [7.652, 4.009, 16.362], [9.506, 5.249, 15.4], [9.287, 10.018, 15.971], [8.047, 2.544, 17.805], [8.525, 2.286, 13.334], [7.673, 1.045, 16.095], [3.858, 8.299, 15.83], [5.482, 9.336, 11.665], [10.2, 1.872, 14.066], [2.25, 6.636, 12.225], [0.807, 5.649, 14.294], [1.895, 9.405, 15.515], [6.629, 3.074, 12.457], [2.493, 1.247, 17.575]]}, "run_times": ["melt and quench of 2 cells with the learned potential PET-MAD, 64 runs (162 atoms): 2,606 to 8,072 s each on 4 vCPUs (AMD EPYC, Intel Xeon).", "r²SCAN relaxation, 128 runs (162 atoms): 84 to 991 s each on 16 vCPUs (AMD EPYC, Intel Xeon).", "HSE06 single point, 4 runs (162 atoms): 425 to 813 s each on 16 vCPUs (AMD EPYC, Intel Xeon)."]}